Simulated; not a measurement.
{"formula": "TaV2Te6", "space_group": "C2/m", "property": "electric field gradients and quadrupole couplings", "method": {"name": "r²SCAN+rVV10", "program": "dft", "known_error": "In our tests on 74 crystals, none a known magnet or with a U, 83 quadrupole couplings lay typically 10% from the measured ones, but small ones can be far off, and in four salts with nearly degenerate d orbitals Fe's Mössbauer splittings were mostly 1.6 to 3 times too large."}, "notes": ["The gradients are for atoms at rest. Vzz is the tensor's principal value of largest size. A coupling is the size of eQVzz/h, for the isotope's tabulated quadrupole moment Q (Stone, IAEA, INDC(NDS)-0833, 2021). A site's number counts its element's sites in the structure's order.", "Spin–orbit coupling is left out, which can move the gradients at and beside Ta and Te. In our tests it moved some heavy elements' by next to nothing, and Bi's in Bi₂Se₃ by over half.", "The gradients are those of the magnetic state, whose order, uneven filling of the orbitals or slight distortion can give a site a gradient or an asymmetry that the structure's symmetry forbids. Where it makes a site's atoms differ, the largest is given. An NQR line leaves out the hyperfine field of that order, which would split it.", "The remaining notes are on the crystal's structure and ground state.", "r²SCAN+rVV10 can give a metal moments that are too large, or that the real one lacks, and can choose the wrong order."], "caution": "Some of these results are doubtful; see the notes after them.", "values": {"sites": {"Ta": {"Vzz_1e21_V_per_m2": -19.9, "asymmetry": 0.18, "isotope": "181Ta", "quadrupole_coupling_size_MHz": 1529, "highest_NQR_line_MHz": 327}, "V": {"Vzz_1e21_V_per_m2": 3.92, "asymmetry": 0.55, "Vzz_axis": "at 32° to its shortest bond (to Te)", "isotope": "51V", "quadrupole_coupling_size_MHz": 4.93, "highest_NQR_line_MHz": 1.02}, "Te1": {"Vzz_1e21_V_per_m2": -15.5, "asymmetry": 0.29}, "Te2": {"Vzz_1e21_V_per_m2": -19.8, "asymmetry": 0.26}, "Te3": {"Vzz_1e21_V_per_m2": -18.0, "asymmetry": 0.04}}}, "structure": {"cell": {"a": 14.042, "b": 3.764, "c": 10.917, "beta": 120.84}, "sites": [["Ta", "2a", 0, 0, 0], ["V", "4i", 0.3281, 0, 0.6535], ["Te", "4i", 0.0056, 0, 0.2559], ["Te", "4i", 0.3327, 0, 0.4139], ["Te", "4i", 0.3305, 0, 0.9107]], "relaxed_in": "r²SCAN+rVV10", "starting_structure": "a calculated one from the Alexandria database"}, "ground_state": {"method": "r²SCAN+rVV10", "program": "dft", "energy_above_hull_meV_per_atom": 62, "magnetic_order": "ferromagnetic", "kind_of_order_is_decided_in_this_method": false}, "notes_on_the_results": {"notes": ["By Löwdin's projections, V's d orbitals hold 3.87 electrons, and dxy + dx²−y² − (dxz + dyz)/2 − dz² is +0.19, with z along the axis of Vzz. These counts move charge from anions to cations, so they compare only between sites with like neighbours, and to about 0.03 electron. A positive imbalance makes Vzz more positive, but uneven p orbitals, which aren't counted, often outweigh it.", "At Ta, Te1, Te2 and Te3, a coarser mesh of k-points may change the gradient by up to a quarter, or by 0.04 × 10²¹ V/m² where it is small.", "The remaining notes are on the crystal's structure and ground state.", "Another structure of this formula, one from OQMD in space group C2/m too but with its atoms arranged differently, lies 5 meV per atom below the crystal.", "The magnetic order is undecided, since the lowest states are too close to rank with confidence.", "Spin–orbit coupling takes the ground state's density of states at the Fermi level from 0.28 to 0.23 per eV per atom."]}, "run_times": {"this_property": ["r²SCAN+rVV10 single point with electric field gradients, 2 runs (9 atoms, spin-polarised): 2.0 min (864 k-points) and 2.6 min (1,701 k-points) on 16 vCPUs (AMD EPYC).", "r²SCAN+rVV10 single point (9 atoms, 450 k-points, spin-polarised): 62 s on 16 vCPUs (AMD EPYC).", "Together these used 89 vCPU-minutes."]}}